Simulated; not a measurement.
{"material": "ZnO with Na on 8.33% of the cation sites and Y on 8.33% of the cation sites, stress-free", "series": ["ZnO with 4 Na on cation sites and 4 X on cation sites, in a cell of 48 formula units, stress-free: the element X changes", "ZnO with n Na on cation sites and n Y on cation sites, in a cell of 48 formula units, stress-free: the number n changes"], "method": "Plane-wave PAW DFT in our DFT code, with static nuclei, in a neutral periodic cell of 48 formula units, Zn40Na4Y4O48. Structures were searched with the learned potential PET-MAD, which also proposed the steps, and relaxed on r²SCAN+rVV10's forces at the k-point (¼, ¼, ¼). Values in r²SCAN, PBEsol and LDA are each relaxed again in that functional, on its own lattice, and HSE06's are single points on the r²SCAN+rVV10 structures. Energies, gaps and charges are taken on four k-points that include Γ, after a search for lower electronic states, which also tries spin in the main method, and in the others if the gap is narrow. A gap is between the last filled and the first empty level there, a defect's included. The smooth cutoff is centred at 570 eV, or 510 eV in HSE06. The cell's size and c/a are free, and it keeps its hexagonal or cubic shape. The cations are in one fixed quasi-random arrangement. Coordinations are Hoppe's effective ones, with their weighted bond lengths. The layered structure is the wurtzite's own cell, relaxed with each column's mean buckling held at zero, so it needn't be a minimum. Rock salt and zinc blende have a quasi-random arrangement of their own. Two cells' levels are lined up by the mean electrostatic potential at their O atoms. There is no vibrational, surface or interface energy.", "known_errors": ["The checks against measurements give mean differences, for r²SCAN+rVV10 unless another method is named. Our marks were set beforehand. A value's is in brackets, and changes between compositions or stresses have to be within 50% of their size, with 80% going the right way.", "The lattice constant a, against AlScN and GaScN films: 0.8% off on 13 values (mark 1%); the changes are 31% off; 9 of 9 go the right way. This met our marks.", "The ratio c/a, against AlScN, AlBN, GaScN and ZnMgO films: 0.9% off on 20 values (mark 1.5%); the changes are 33% off; 12 of 12 go the right way. This met our marks.", "The HSE06 gap, against AlScN, AlBN, AlYN and ZnMgO films: 12% off on 13 values (mark 10%); the changes are 39% off; 7 of 8 go the right way. This missed our marks.", "The dopant's share past which rock salt is lower than wurtzite, against where it first appears in films: 33% off on 4 values (mark 25%). This missed our marks. It's 49% against 35 to 40% in AlScN, 37% against 58% in ZnMgO, and 19% against 30% in AlCrN.", "Other dopants weren't checked, nor the effects of vacancies or strain.", "VASP's r²SCAN+rVV10 differs by 1% on 7 energies (of 339 meV per formula unit on average).", "In undoped crystals, on 33 energies (of 350 meV per formula unit on average), the differences from the RPA are 3% for r²SCAN+rVV10, 5% for r²SCAN, 9% for PBEsol, 6% for LDA and 4% for HSE06.", "A doped cell's stress-free phases are searched twice, the second time harder. So a lower form may remain.", "Another quasi-random arrangement of the dopants changed 36 energies between phases by 5% on average, and 27 meV per formula unit at most."], "energy_over_the_wurtzite_phase_meV_per_formula_unit": {"layered hexagonal (held flat)": {"r²SCAN+rVV10": 60.8, "r²SCAN": 70.9, "PBEsol": 73.5, "LDA": 71.3, "HSE06": 81.0, "methods_agree_on_the_sign": "yes"}, "rock salt": {"r²SCAN+rVV10": 44.1, "r²SCAN": 95.7, "PBEsol": 109.2, "LDA": 91.2, "HSE06": 149.4, "methods_agree_on_the_sign": "yes"}, "zinc blende": {"r²SCAN+rVV10": 19.7, "r²SCAN": 20.1, "PBEsol": 16.0, "LDA": 15.2, "HSE06": 25.1, "methods_agree_on_the_sign": "yes"}}, "lowest_of_these": {"r²SCAN+rVV10": "wurtzite", "r²SCAN": "wurtzite", "PBEsol": "wurtzite", "LDA": "wurtzite", "HSE06": "wurtzite"}, "changes": {"from": "ZnO, stress-free", "the layered hexagonal (held flat) phase's energy over the wurtzite phase's, in meV per formula unit": {"r²SCAN+rVV10": -46.8, "r²SCAN": -47.9, "PBEsol": -48.2, "LDA": -53.1, "HSE06": -50.2, "methods_agree_on_the_sign": "yes"}, "the rock salt phase's energy over the wurtzite phase's, in meV per formula unit": {"r²SCAN+rVV10": -107.6, "r²SCAN": -110.2, "PBEsol": -115.0, "LDA": -125.5, "HSE06": -114.0, "methods_agree_on_the_sign": "yes"}, "the zinc blende phase's energy over the wurtzite phase's, in meV per formula unit": {"r²SCAN+rVV10": 2.3, "r²SCAN": 2.1, "PBEsol": 2.0, "LDA": 2.0, "HSE06": 2.2, "methods_agree_on_the_sign": "too close to tell"}, "the wurtzite phase's gap, in eV": {"r²SCAN+rVV10": 0.13, "r²SCAN": 0.12, "PBEsol": 0.15, "LDA": 0.14, "HSE06": 0.05, "methods_agree_on_the_sign": "yes"}, "the wurtzite phase's last filled and first empty levels, in eV": {"HSE06": [-0.01, 0.04]}}, "phases": {"wurtzite": {"search": "PET-MAD relaxed 51 starts, of which 51 kept this phase, and r²SCAN+rVV10 refined 2.", "r²SCAN+rVV10": {"a_A": 3.311, "c_A": 5.195, "c_over_a": 1.569, "mean_u": 0.3898, "least_and_most_buckling_of_a_column_A": [0.29, 0.67], "volume_per_cation_site_A3": 24.66, "by_element": {"Zn": {"coordination": 3.9, "bond_A": 1.97, "bader_charge_e": 1.28}, "Na": {"coordination": 4.0, "bond_A": 2.221, "bader_charge_e": 0.86}, "Y": {"coordination": 4.2, "bond_A": 2.153, "bader_charge_e": 2.15}, "O": {"coordination": 3.8, "bond_A": 1.992, "bader_charge_e": -1.32}}}, "r²SCAN": {"a_A": 3.321, "c_A": 5.216}, "PBEsol": {"a_A": 3.313, "c_A": 5.221}, "LDA": {"a_A": 3.269, "c_A": 5.156}, "gap_eV": {"r²SCAN+rVV10": 1.34, "r²SCAN": 1.38, "PBEsol": 0.87, "LDA": 0.95, "HSE06": 2.62}}, "layered hexagonal (held flat)": {"r²SCAN+rVV10": {"a_A": 3.478, "c_A": 4.518, "c_over_a": 1.299, "mean_u": 0.5, "least_and_most_buckling_of_a_column_A": [0.0, 0.0], "volume_per_cation_site_A3": 23.67, "by_element": {"Zn": {"coordination": 4.2, "bond_A": 2.023, "bader_charge_e": 1.3}, "Na": {"coordination": 4.8, "bond_A": 2.235, "bader_charge_e": 0.85}, "Y": {"coordination": 4.8, "bond_A": 2.173, "bader_charge_e": 2.15}, "O": {"coordination": 4.2, "bond_A": 2.047, "bader_charge_e": -1.33}}}, "r²SCAN": {"a_A": 3.485, "c_A": 4.545}, "PBEsol": {"a_A": 3.479, "c_A": 4.544}, "LDA": {"a_A": 3.439, "c_A": 4.477}, "gap_eV": {"r²SCAN+rVV10": 1.43, "r²SCAN": 1.48, "PBEsol": 0.97, "LDA": 1.05, "HSE06": 2.62}, "last_filled_and_first_empty_levels'_shifts_from_the_wurtzite_phase_eV": {"HSE06": [0.0, 0.01]}}, "rock salt": {"search": "PET-MAD relaxed 51 starts, of which 51 kept this phase, and r²SCAN+rVV10 refined 2.", "r²SCAN+rVV10": {"a_A": 4.333, "volume_per_cation_site_A3": 20.34, "by_element": {"Zn": {"coordination": 5.8, "bond_A": 2.134, "bader_charge_e": 1.32}, "Y": {"coordination": 5.9, "bond_A": 2.23, "bader_charge_e": 2.16}, "Na": {"coordination": 5.8, "bond_A": 2.281, "bader_charge_e": 0.85}, "O": {"coordination": 5.7, "bond_A": 2.152, "bader_charge_e": -1.35}}}, "r²SCAN": {"a_A": 4.347}, "PBEsol": {"a_A": 4.343}, "LDA": {"a_A": 4.289}, "gap_eV": {"r²SCAN+rVV10": 1.93, "r²SCAN": 1.93, "PBEsol": 1.28, "LDA": 1.49, "HSE06": 3.1}, "last_filled_and_first_empty_levels'_shifts_from_the_wurtzite_phase_eV": {"HSE06": [-0.15, 0.33]}}, "zinc blende": {"search": "PET-MAD relaxed 51 starts, of which 51 kept this phase, and r²SCAN+rVV10 refined 2.", "r²SCAN+rVV10": {"a_A": 4.62, "volume_per_cation_site_A3": 24.65, "by_element": {"Zn": {"coordination": 4.0, "bond_A": 1.969, "bader_charge_e": 1.27}, "Y": {"coordination": 4.1, "bond_A": 2.149, "bader_charge_e": 2.14}, "Na": {"coordination": 3.9, "bond_A": 2.238, "bader_charge_e": 0.86}, "O": {"coordination": 3.8, "bond_A": 1.99, "bader_charge_e": -1.31}}}, "r²SCAN": {"a_A": 4.635}, "PBEsol": {"a_A": 4.629}, "LDA": {"a_A": 4.569}, "gap_eV": {"r²SCAN+rVV10": 1.36, "r²SCAN": 1.39, "PBEsol": 0.89, "LDA": 0.97, "HSE06": 2.6}, "last_filled_and_first_empty_levels'_shifts_from_the_wurtzite_phase_eV": {"HSE06": [-0.08, -0.1]}}}, "r²SCAN+rVV10_structure_of_the_wurtzite_phase": {"cell_A": [[9.933, 0.0, 0.0], [0.0, 11.47, 0.0], [0.0, 0.0, 10.389]], "fractional_positions": {"Zn": "0.9996 0.0013 0.9952; 0.1658 0.2444 0.9953; 0.0024 0.1616 0.2533; 0.1632 0.4046 0.2502; 0.9989 0.9958 0.5005; 0.1596 0.2431 0.5049; 0.9986 0.1640 0.7482; 0.1660 0.4095 0.7532; 0.0102 0.5051 0.9940; 0.1535 0.7608 0.9896; 0.9996 0.6770 0.2594; 0.1626 0.9310 0.2500; 0.9928 0.4993 0.5152; 0.1625 0.7574 0.5064; 0.0000 0.6662 0.7473; 0.1654 0.9204 0.7459; 0.3313 0.0023 0.9945; 0.5011 0.2467 0.9994; 0.3320 0.1729 0.2474; 0.5090 0.4027 0.2454; 0.5084 0.2418 0.4994; 0.3344 0.1620 0.7479; 0.3306 0.4893 0.0034; 0.4964 0.7551 0.9856; 0.4974 0.9353 0.2504; 0.4984 0.7558 0.5171; 0.4967 0.9210 0.7472; 0.8330 0.2416 0.9924; 0.6680 0.1553 0.2522; 0.6703 0.9937 0.5006; 0.8333 0.2450 0.5083; 0.6651 0.1632 0.7461; 0.8368 0.4130 0.7662; 0.6628 0.5024 0.9922; 0.8393 0.7539 0.9910; 0.8404 0.9264 0.2502; 0.6775 0.4960 0.5226; 0.8378 0.7516 0.5128; 0.6701 0.6699 0.7543; 0.8356 0.9178 0.7495", "Na": "0.3365 0.0085 0.4910; 0.5037 0.4062 0.7616; 0.3276 0.6657 0.7671; 0.6658 0.0009 0.9899", "Y": "0.3163 0.6738 0.2219; 0.3348 0.4867 0.4894; 0.8420 0.4132 0.2371; 0.6665 0.6887 0.2574", "O": "0.9992 0.0055 0.1862; 0.1599 0.2474 0.1870; 0.9962 0.1634 0.4428; 0.1409 0.4091 0.4392; 0.9976 0.0028 0.6890; 0.1641 0.2456 0.6946; 0.0002 0.1673 0.9394; 0.1671 0.4126 0.9471; 0.0206 0.5140 0.1900; 0.1408 0.7701 0.1838; 0.9973 0.6612 0.4465; 0.1516 0.9110 0.4333; 0.9994 0.4964 0.7038; 0.1504 0.7581 0.6905; 0.0006 0.6649 0.9391; 0.1652 0.9214 0.9402; 0.3298 0.0078 0.1919; 0.5074 0.2416 0.1928; 0.3314 0.2019 0.4309; 0.5293 0.4104 0.4393; 0.3296 0.9991 0.7022; 0.4992 0.2297 0.6829; 0.3335 0.1697 0.9436; 0.4986 0.4174 0.9762; 0.3352 0.4844 0.2227; 0.4935 0.7707 0.1830; 0.3332 0.6739 0.4382; 0.5195 0.9038 0.4336; 0.3194 0.4884 0.6869; 0.5125 0.7543 0.7000; 0.3232 0.6606 0.9951; 0.4804 0.9112 0.9351; 0.6711 0.9949 0.2025; 0.8343 0.2346 0.1877; 0.6744 0.1611 0.4430; 0.8354 0.4128 0.4459; 0.6703 0.9976 0.6917; 0.8350 0.2525 0.6972; 0.6659 0.1863 0.9315; 0.8378 0.4191 0.9694; 0.6606 0.5084 0.1949; 0.8470 0.7592 0.1862; 0.6700 0.6619 0.4608; 0.8359 0.9097 0.4410; 0.6867 0.5059 0.7076; 0.8354 0.7504 0.6986; 0.6667 0.6696 0.9549; 0.8509 0.9106 0.9348"}}, "run_times": ["one phase's search with PET-MAD, and its r²SCAN+rVV10 relaxations in our DFT code, 6 runs (96 atoms): 124 to 224 s each on 4 vCPUs (AMD EPYC).", "one route's r²SCAN+rVV10 relaxations and elastic bands in our DFT code, with starts and steps from PET-MAD (96 atoms): 750 s on 4 vCPUs (AMD EPYC).", "r²SCAN+rVV10 single points in our DFT code, with a search for lower electronic states and Bader charges (96 atoms): 660 s on 8 vCPUs (AMD EPYC).", "the phases, bands and saddle relaxed again in r²SCAN, in our DFT code, with steps from PET-MAD (96 atoms): 665 s on 8 vCPUs (AMD EPYC 9755).", "r²SCAN single points in our DFT code, with a search for lower electronic states (96 atoms): 562 s on 8 vCPUs (AMD EPYC 9755).", "the phases, bands and saddle relaxed again in PBEsol, in our DFT code, with steps from PET-MAD (96 atoms): 396 s on 8 vCPUs (AMD EPYC 9755).", "PBEsol single points in our DFT code, with a search for lower electronic states (96 atoms): 135 s on 8 vCPUs (AMD EPYC 9755).", "the phases, bands and saddle relaxed again in LDA, in our DFT code, with steps from PET-MAD (96 atoms): 470 s on 8 vCPUs (AMD EPYC 9755).", "LDA single points in our DFT code, with a search for lower electronic states (96 atoms): 143 s on 8 vCPUs (AMD EPYC 9755).", "HSE06 single points in our DFT code, with a search for lower electronic states (96 atoms): 44 s on one H100."]}